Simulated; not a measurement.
{"formula": "Cs2Bi2NpS6", "space_group": "C2/m", "property": "a calculation that gave no result", "of": {"calculation": "the phonons' Boltzmann equation", "settings": {"functional": "r2SCAN", "temperature": 300, "grain": 100}}, "method": {"name": "the phonons' Boltzmann equation, for the crystal as relaxed in r²SCAN+rVV10", "program": "dft"}, "notes": ["The remaining notes are on the crystal's structure and ground state.", "A partly filled 5f shell has several states in r²SCAN, and a calculation can end in one that is up to 0.1 eV per atom above the lowest, with another gap and another ranking of the magnetic orders.", "The ground state's moments on neptunium are the spins alone, without the orbital moments that spin–orbit coupling brings. The real moments on neptunium, and their order, may be quite different, or they may vanish.", "r²SCAN puts the filled 5f levels of neptunium too high and the empty ones too low, so the real gap may be much wider than r²SCAN's.", "r²SCAN+rVV10 can choose the wrong magnetic order, or give one to a crystal that really has none."], "structure": {"cell": {"a": 7.035, "b": 12.18, "c": 8.561, "beta": 106.61}, "sites": [["Cs", "4g", 0, 0.1705, 0], ["Bi", "4h", 0, 0.3326, 0.5], ["Np", "2c", 0, 0, 0.5], ["S", "4i", 0.2555, 0, 0.3157], ["S", "8j", 0.2246, 0.1605, 0.6848]], "relaxed_in": "r²SCAN+rVV10", "starting_structure": "a calculated one from the Alexandria database"}, "ground_state": {"method": "r²SCAN+rVV10", "program": "dft", "energy_above_hull_meV_per_atom": 0, "magnetic_order": "antiferromagnetic"}, "notes_on_the_results": {"notes": ["It was stopped before it finished.", "The remaining notes are on the crystal's structure and ground state.", "The spins lie 7.0 Å or more apart and hardly couple, so they would be paramagnetic at all but the lowest temperatures."]}, "run_times": {"this_calculation": ["Drawing of randomly displaced supercells: 2 s on 4 vCPUs (AMD EPYC).", "PBEsol+U single point, 4 runs (22 atoms, spin-polarised): from 16 s (9 k-points, light settings) to 53 s (18 k-points) on 4 vCPUs, summing to 2.3 min.", "PBEsol+U single point (22 atoms, 72 k-points, spin-polarised): 43 s on 16 vCPUs (Intel Xeon).", "PBEsol+U search for the lowest filling of the orbitals, 2 runs (22 atoms, 4 k-points, spin-polarised, light settings): 18 s to 3.1 min each on 4 vCPUs.", "r²SCAN+rVV10 single point, 54 runs (spin-polarised): from 11 min (66 atoms, 4 k-points) to 61 min (88 atoms, 4 k-points) on 32 vCPUs, summing to 27 h.", "r²SCAN+rVV10 single point, 3 runs (66 atoms, spin-polarised): from 7.2 min (4 k-points) to 20 min (3 k-points) on 16 vCPUs (Intel Xeon), summing to 34 min.", "PBEsol+U relaxation (22 atoms, 18 k-points, spin-polarised, 5 steps): 80 s on 16 vCPUs (Intel Xeon).", "PBEsol+U single point with band energies, 2 runs (22 atoms, 72 k-points, spin-polarised): 66 s (bands at 5 k-points) and 2.3 min (bands at 44 k-points) on 16 vCPUs (Intel Xeon).", "PBEsol+U DFPT permittivity and Born charges with their ground state (22 atoms, 30 k-points, 448-point k-mesh for the field's response in a reduced basis, spin-polarised): 5.6 min on 32 vCPUs (AMD EPYC).", "r²SCAN+rVV10 single point, with its SCF unconverged, 6 runs (spin-polarised): from 25 min (110 atoms, 2 k-points) to 75 min (110 atoms, 4 k-points) on 16 vCPUs, summing to 4.2 h.", "Together these used 934 vCPU-hours."]}}